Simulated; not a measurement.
{"material": "amorphous Sb₁₂Te₅₄Se₃₄", "family": "selector and phase-change alloys", "design": {"base": "Te", "second": "Sb", "second_percent": 12, "third": "Se", "third_percent": 34, "fourth": null, "fourth_percent": 0}, "nominal_atomic_percent": {"Sb": 12.0, "Se": 34.0, "Te": 54.0}, "method": "One cell of this glass. A learned potential (a NEP) made a melt of about 100 atoms at 1400 K. The DFT code then cooled it on r²SCAN+rVV10's own forces, from 1200 to 300 K at 14 K/ps under 0.3 GPa, at Γ, with large-core PAW datasets, a cutoff of 300 eV, a smearing of 0.15 eV, steps of 10 fs and a loose convergence of the electrons. It then relaxed the atoms and the volume at 0 K, with its usual datasets. One cell's values scatter about the glass's. The load was chosen to bring six trial glasses near their measured densities when a learned potential cooled them. So fast a quench leaves more disorder than a real glass has, and the composition may really crystallise or unmix. The DFT code calculated the cells in r²SCAN+rVV10 at Γ, without spin. A cell counts as relaxed if no force is over 0.15 eV/Å. A learned potential proposes how the ions follow a strain or a field, and directions in which it slides are pinned. That can leave one cell's modulus a fifth too high. The moduli are Voigt's averages, an upper bound. Neighbours are counted within 0.4 Å of the sum of their covalent radii but not across four-membered rings, and their means are over the atoms. The mean bond length averages each kind of bond's median. The formation energy is from the elements' crystals, in the same build and at the same cutoff but on their own k-meshes, with no correction. The electrons' responses are plain r²SCAN's. ε∞ and the Born charges are by perturbation theory, on a shifted 2×2×2 mesh. The spectrum is the DFT code's, of independent electrons on a 2×2×2 mesh, with the empty bands raised by HSE06's shift. Tauc's line is fitted where α is 100,000 to 400,000 per cm. The index is at 1550 nm, from that spectrum alone. The index leaves out the defects' absorption, below the Tauc gap or under 0.25 eV in r²SCAN. From that cut up to the foot of the range of Tauc's fit, or to 0.2 eV above the cut if that is higher, ε₂ is capped by a curve of Tauc's form, (1 − cut/E)², which is scaled to meet the spectrum there, so that ε₂ falls to zero with no step. That shape is a choice. The cut, and the share of ε₂ that the cap keeps, are the whole glass's. A nearly gapless cell's index can be a fifth from the others'. In plain r²SCAN this cell's gap is 0.82 eV at Γ, but 0.54 eV on the spectrum's mesh, so a gap at Γ overstates its band gap.", "check_against_measurements": "None of these values has been checked against measurements.", "atoms_in_the_cell": {"Sb": 12, "Se": 34, "Te": 54}, "density_g_per_cm3": 5.295, "youngs_modulus_gpa": null, "mean_coordination": 2.28, "mean_bond_length_angstrom": 2.683, "formation_energy_ev_per_atom": 0.024, "static_dielectric_constant": 24.904, "refractive_index": 3.735, "tauc_gap_ev": 0.862, "bulk_modulus_gpa": null, "shear_modulus_gpa": null, "electronic_dielectric_constant": 13.149, "hse06_gap_between_levels_at_gamma_ev": 1.139, "failures": [], "structure_relaxed_by_dft": {"cubic_cell_side_angstrom": 15.126, "positions_angstrom": {"Sb": [[0.913, 8.207, 10.619], [10.123, 9.742, 0.841], [2.845, 12.258, 3.641], [2.519, 2.497, 9.84], [1.283, 11.983, 13.438], [13.649, 2.534, 7.859], [2.051, 11.545, 9.396], [5.589, 11.167, 11.778], [12.291, 6.215, 1.128], [5.941, 3.694, 12.098], [6.776, 10.793, 8.041], [13.109, 10.498, 13.863]], "Se": [[3.425, 1.169, 11.95], [14.929, 10.619, 10.398], [12.706, 8.257, 8.371], [6.874, 4.886, 14.277], [6.724, 0.044, 7.749], [3.822, 3.457, 5.025], [14.217, 6.348, 5.643], [6.553, 6.896, 12.838], [13.991, 12.978, 13.54], [13.85, 5.661, 10.676], [12.473, 3.102, 5.549], [0.958, 13.314, 1.948], [10.293, 1.511, 7.406], [14.01, 0.027, 7.287], [2.467, 13.144, 11.48], [12.356, 11.951, 6.806], [7.277, 1.456, 12.117], [10.681, 11.411, 14.049], [3.992, 2.786, 13.572], [0.145, 9.539, 5.04], [7.803, 9.464, 14.863], [0.719, 8.067, 13.234], [12.632, 2.709, 1.605], [11.238, 7.834, 14.535], [0.903, 3.102, 6.957], [9.038, 1.037, 2.201], [4.716, 0.943, 2.345], [5.281, 12.401, 9.484], [4.838, 3.287, 8.885], [10.893, 6.857, 3.221], [7.019, 9.227, 10.891], [3.232, 9.336, 10.192], [4.454, 11.14, 5.944], [10.995, 14.35, 12.11]], "Te": [[10.75, 12.65, 3.156], [11.856, 1.954, 14.411], [12.552, 12.793, 10.819], [5.907, 14.378, 3.914], [2.657, 1.633, 3.66], [2.189, 14.181, 15.023], [15.087, 5.54, 13.056], [9.615, 3.881, 14.263], [13.494, 10.372, 1.552], [7.662, 12.868, 12.677], [7.119, 7.826, 1.569], [2.765, 9.649, 2.469], [3.591, 5.661, 1.444], [9.039, 7.038, 8.958], [14.015, 0.572, 2.207], [9.91, 13.999, 0.979], [2.784, 0.113, 8.405], [9.608, 0.821, 4.848], [11.592, 9.607, 6.459], [11.262, 1.527, 11.076], [10.12, 7.422, 11.526], [2.901, 5.687, 11.206], [6.761, 5.921, 6.086], [4.462, 5.835, 8.892], [1.059, 5.663, 7.255], [7.975, 12.552, 6.113], [0.376, 12.072, 5.048], [7.015, 4.861, 3.529], [14.233, 4.295, 4.165], [8.46, 10.022, 5.015], [8.44, 4.241, 9.518], [14.474, 2.233, 13.084], [9.745, 4.562, 3.464], [14.522, 7.838, 1.763], [10.708, 12.993, 8.595], [4.065, 10.517, 0.166], [8.732, 1.116, 9.53], [9.102, 10.899, 9.782], [11.349, 6.263, 7.449], [11.546, 5.112, 11.678], [0.277, 14.531, 9.356], [6.068, 9.507, 3.562], [0.991, 2.114, 0.124], [5.869, 14.046, 14.43], [2.997, 5.725, 4.142], [4.109, 7.367, 13.207], [8.849, 3.993, 6.786], [8.087, 1.555, 14.659], [0.981, 4.956, 0.841], [3.875, 8.685, 6.07], [6.832, 1.383, 5.612], [12.468, 14.597, 4.231], [1.378, 8.952, 7.217], [5.981, 12.2, 1.4]]}}, "notes_on_the_results": {"why_null": "Values of youngs_modulus_gpa, bulk_modulus_gpa and shear_modulus_gpa that aren't known to be sound are left out."}, "run_times": ["melt and quench on a learned NEP in LAMMPS, and an anneal on PET-MAD-S 1.6, of which only 4 hot melts are used here, 6 runs (100 atoms): 1,033 to 1,471 s each on 4 vCPUs (AMD EPYC).", "r²SCAN+rVV10 dynamics in the DFT code, for one of a quench's four stages, 16 runs (100 atoms): 186 to 323 s each on one H100.", "r²SCAN+rVV10 relaxation, 4 runs (100 atoms): 168 to 361 s each on 8 vCPUs (AMD EPYC).", "r²SCAN optical spectrum and HSE06 levels in the DFT code, 4 runs (100 atoms): 135 to 336 s each on 16 vCPUs (AMD EPYC, Intel Xeon).", "r²SCAN+rVV10 elastic constants in the DFT code, with the ions' moves proposed by the learned potential PET-MAD-S 1.6, 4 runs (100 atoms): 411 to 465 s each on 16 vCPUs (AMD EPYC, Intel Xeon).", "r²SCAN response to a field in the DFT code, 4 runs (100 atoms): 24 to 42 s each on one H100.", "r²SCAN+rVV10 force constants in the DFT code, along moves proposed by the learned potential PET-MAD-S 1.6, 4 runs (100 atoms): 218 to 274 s each on 16 vCPUs (AMD EPYC)."]}